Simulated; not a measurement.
{"formula": "Yb2Cr2C3", "space_group": "C2/m", "property": "surface energy and work function", "of": {"face": "(2 0 -1)", "termination": "half a plane of C, with Yb at 0.46 Å beneath it as cut"}, "method": {"name": "r²SCAN on a slab", "program": "dft"}, "notes": ["The cut leaves half of one plane on each side, and a face that ends in a whole plane can have very different values.", "The cut breaks 27.1 Yb–C (2.47 to 2.82 Å), 27.1 Yb–Cr (2.98 to 3.05 Å), 13.6 Yb–Yb (3.50 to 3.58 Å) and 4.5 Cr–C (1.85 Å) bonds per nm², for the two new faces together.", "The slab is bare and stoichiometric. A learned potential (PET-OMat) chose its cut and starting positions, from which r²SCAN relaxed it.", "The values leave out spin–orbit coupling.", "The remaining notes are on the crystal's structure and ground state.", "r²SCAN binds trivalent Yb too weakly, by about 0.6 eV for each Yb atom beyond its usual error, and divalent YbCl₂ by 0.4, in our tests against measurement. It also puts Yb's filled 4f levels too high, which narrows the gap of a compound of divalent Yb or closes it.", "r²SCAN can give a metal moments that are too large, or that the real one lacks, and can choose the wrong order."], "caution": "Some of these results are doubtful; see the notes after them.", "values": {"surface_energy_J_per_m2": null, "work_function_eV": null}, "structure": {"cell": {"a": 10.198, "b": 3.473, "c": 5.482, "beta": 106.07}, "sites": [["Yb", "4i", 0.3975, 0, 0.6854], ["Cr", "4i", 0.1579, 0, 0.8957], ["C", "2a", 0, 0, 0], ["C", "4i", 0.3016, 0, 0.2229]], "relaxed_in": "r²SCAN", "starting_structure": "a calculated one from the Materials Project", "slab": {"atoms": 84, "thickness_A": 12.7, "surface_cell": {"a": 6.95, "b": 12.74, "gamma": 90.0}}}, "ground_state": {"method": "r²SCAN", "program": "dft", "energy_above_hull_meV_per_atom": 0, "magnetic_order": "antiferromagnetic", "kind_of_order_is_decided_in_this_method": false}, "notes_on_the_results": {"notes": ["The slab, or the cell that it's set against, may not have kept the crystal's state of spins and orbitals. So its figures are unreliable, and none is given as a value.", "The remaining notes are on the crystal's structure and ground state.", "The magnetic order is undecided, since the lowest states are too close to rank with confidence.", "Spin–orbit coupling takes the ground state's density of states at the Fermi level from 0.51 to 0.94 per eV per atom. So large a change may come from a sharp peak, and is then unreliable."], "on_the_method": {"known_error": "None applies, since it gives no value."}}, "run_times": {"this_property": ["The learned potential PET-OMat, first guess at the structure, which DFT may not use (14 atoms): 8 s on 4 vCPUs (AMD EPYC).", "The learned potential PET-OMat, screening and relaxations of candidate slabs, 4 runs: from 43 s (at most 111 atoms, 1 face) to 5.1 min (at most 96 atoms, 13 faces) on 16 vCPUs, summing to 8.8 min.", "r²SCAN relaxation in a fixed cell, 6 runs (spin-polarised, cell with vacuum): from 56 s (14 atoms, 121 k-points, 6 steps) to 23 min (84 atoms, 24 k-points, 10 steps) on 16 vCPUs, summing to 52 min.", "r²SCAN single point, 10 runs (spin-polarised): from 48 s (14 atoms, 1,280 k-points) to 13 min (84 atoms, 40 k-points, cell with vacuum) on 16 vCPUs, summing to 41 min.", "Together these used 27 vCPU-hours.", "These runs were for 5 cuts of its faces together."]}}